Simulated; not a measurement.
{"formula": "Fr3Co2Br8", "space_group": "R-3m", "property": "orbital make-up of the electronic states", "method": {"name": "r²SCAN+U+rVV10 (U = 2.3 eV on Co), with Löwdin's projections of the states", "program": "our DFT code", "known_error": "In our tests on eleven compounds of Cr to Ni, VASP's U, which acts on other orbitals than our DFT code's, gave the d states 1 to 9 points more of the valence edge, in one made the lowest empty state another band's, and moved the d states' centre up by up to 0.4 eV and the anion's p down by up to 0.6 in the five where those were compared, while another choice of orbitals often changes a share by 10 to 60% of itself."}, "notes": ["Our DFT code projects the states on free atoms' orbitals, made orthogonal by Löwdin's method, and our own script averages over energy, so counts and shares are approximate.", "A shell's centre is the mean energy of the middle 80% of its filled states, over all its element's atoms, and its marks are the means around their 10% and 90% points. Its count includes its share of the bonds, so a formally empty shell has one too.", "Energies are from the Fermi level, and states are counted down to −12 eV, or −17 for Br 4p. A shell may have gaps between its marks, so its centre is a mean and needn't be a level. Weight in a distant band can pull a mark far out, and the centre too.", "The U lowers the filled states of the shell that it acts on and raises the empty ones, so these figures depend on its size.", "Densities of states are of both spins, and are converged to about 5%, except beside narrow peaks and in dips. Those at the Fermi level are averaged over about 0.1 eV, so beside a steep edge they take in its tail.", "The empty d shell of Fr isn't projected on, though those of Ca, Sr and Ba are. So the other atoms' figures take in part of that weight, and can read up to about a fifth higher than they would beside one of those three.", "The rest of the states lies in shells that aren't named, such as most elements' outer s, or in no orbital, as between the atoms. Most metals' empty p shells aren't projected on, so their neighbours' counts and shares take in part of that weight.", "These states are calculated without spin–orbit coupling, which would split Br 4p.", "The remaining notes are on the crystal's structure and ground state.", "Nearly all the compounds of Fr from which the hull is built are copies of like elements' compounds, so a missing competing phase is likelier than usual.", "r²SCAN+U+rVV10 can choose the wrong magnetic order, or give one to a crystal that really has none."], "caution": "The crystal's structure or ground state is in some doubt; see the notes after the results.", "structure": {"cell": {"a": 7.426, "c": 30.248}, "sites": [["Fr", "3a", 0, 0, 0], ["Fr", "6c", 0, 0, 0.2083], ["Co", "6c", 0, 0, 0.4064], ["Br", "6c", 0, 0, 0.3279], ["Br", "18h", 0.1623, 0.8377, 0.1035]], "relaxed_in": "r²SCAN+U+rVV10 (U = 2.3 eV on Co)", "starting_structure": "a guess, made by putting other elements into another crystal's structure, with its cell estimated from like compounds, by learned potentials and a fit to DFT's volumes"}, "values": {"filled_shells": {"Co 3d": {"electrons_per_atom": 7.3, "centre_eV": -3.11, "lower_mark_eV": -4.6, "upper_mark_eV": -0.5}, "Br 4p": {"electrons_per_atom": 5.6, "centre_eV": -1.34, "lower_mark_eV": -3.2, "upper_mark_eV": -0.4}}, "states_at_the_fermi_level_per_eV_per_atom": 0.66, "mean_states_per_eV_per_atom_in_ranges_from_the_fermi_level": {"−1.5 to 0 eV": 1.5, "−0.3 to 0 eV": 1.13, "0 to 0.3 eV": 0.26, "0 to 1.5 eV": 0.051}, "shares_at_the_fermi_level_percent": {"Br 4p": 86, "Co 3d": 12, "the rest": 1}, "states_at_the_fermi_level_per_eV_per_atom_of_its_element": {"Co 3d": 0.52, "Br 4p": 0.92}}, "ground_state": {"method": "r²SCAN+U+rVV10", "program": "our DFT code", "energy_above_hull_meV_per_atom": 66, "magnetic_order": "ferromagnetic", "kind_of_order_is_decided_in_this_method": false}, "notes_on_the_results": {"notes": ["Within 1.5 eV of the Fermi level the density of states, per eV and atom and averaged over about 0.1 eV, is highest (2.39) at −0.65 eV. It stays above half of that from −1.23 to −0.18 eV. Within 1.5 eV of the Fermi level it is lowest (0.000) at the upper end of that range.", "The remaining notes are on the crystal's structure and ground state.", "The magnetic order is undecided, since the lowest states are too close to rank with confidence.", "The electrons with a U may settle in several states, and this is the lowest that a search found in this cell.", "The crystal comes out as a metal with its U, which suits insulators: a U favours moments, and an order of charges or orbitals that would open a gap can be missed."]}, "run_times": {"this_property": ["Our DFT code, r²SCAN+U+rVV10 single point with density of states (13 atoms, 6×6×6 k-mesh, 11×11×11 k-mesh for the density of states, spin-polarised): 3.2 min on 16 vCPUs (Intel Xeon)."]}}